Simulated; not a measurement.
{"formula": "Rb2GaNp3O12", "space_group": "C2/m", "property": "orbital make-up of the electronic states", "method": {"name": "r²SCAN+U (U = 1 eV on Np), with Löwdin's projections of the states", "program": "dft", "known_error": "We haven't tested it with a U on an f shell, and without a U another choice of orbitals often changes a share by 10 to 60% of itself, and typically moves a centre by 0.1 eV, or by 0.3 for an early metal's d and 0.7 for a metal's p."}, "notes": ["The DFT code projects the states on free atoms' orbitals, made orthogonal by Löwdin's method, and our own script averages over energy, so counts and shares are approximate.", "A shell's centre is the mean energy of the middle 80% of its filled states, over all its element's atoms, and its marks are the means around their 10% and 90% points. Its count includes its share of the bonds, so a formally empty shell has one too.", "What a shell has below the lowest energy that is counted, as in the 2s bands of N, O and F, is left out, so its count can be short.", "Energies are from the valence-band top, and states are counted down to −12 eV, or −17 for Rb 4p and Ga 4s. A shell may have gaps between its marks, so its centre is a mean and needn't be a level. Weight in a distant band can pull a mark far out, and the centre too.", "The U lowers the filled states of the shell that it acts on and raises the empty ones, so these figures depend on its size.", "In reality the 5f states of Np are much changed by spin–orbit coupling and by correlation, which are left out, so their figures are only a rough guide.", "The shares of the highest filled and the lowest empty state are means over any states that are degenerate with them. Those within 0.3 eV can differ, since a flatter band nearby can outweigh that state.", "The rest of the states lies in shells that aren't named, such as most elements' outer s, or in no orbital, as between the atoms. Most metals' empty p shells aren't projected on, so their neighbours' counts and shares take in part of that weight.", "The d shell of Np is wide enough to take in part of the neighbours' states, so its weight in the filled states can be too high.", "These states are calculated without spin–orbit coupling, which would split Rb 4p.", "The remaining notes are on the crystal's structure and ground state.", "The ground state's moments on neptunium are the spins alone, without the orbital moments that spin–orbit coupling brings. The real moments on neptunium, and their order, may be quite different, or they may vanish.", "With spin–orbit coupling a gap in r²SCAN+U is usually too narrow, so it needn't be nearer the real one than the gap without.", "r²SCAN+U can choose the wrong magnetic order, or give one to a crystal that really has none.", "With a U, an order of the f orbitals can distort a crystal far more than it really does."], "caution": "The crystal's structure or ground state is in some doubt; see the notes after the results.", "values": {"filled_shells": {"Rb 4p": {"electrons_per_atom": 6.0, "centre_eV": -9.41, "lower_mark_eV": -9.5, "upper_mark_eV": -9.4}, "Ga 4s": {"electrons_per_atom": 0.5, "centre_eV": -6.98, "lower_mark_eV": -14.5, "upper_mark_eV": -3.4}, "Ga 4p": {"electrons_per_atom": 0.7, "centre_eV": -4.01, "lower_mark_eV": -5.0, "upper_mark_eV": -2.0}, "Np 6d": {"electrons_per_atom": 1.7, "centre_eV": -3.22, "lower_mark_eV": -4.5, "upper_mark_eV": -1.9}, "Np 5f": {"electrons_per_atom": 3.5, "centre_eV": -1.64, "lower_mark_eV": -3.1, "upper_mark_eV": -0.2}, "O 2p": {"electrons_per_atom": 4.5, "centre_eV": -2.17, "lower_mark_eV": -4.0, "upper_mark_eV": -0.5}}, "shares_within_0.3_eV_of_the_valence_band_top_percent": {"O 2p": 52, "Np 5f": 43, "the rest": 5}, "shares_within_0.3_eV_of_the_conduction_band_bottom_percent": {"Np 5f": 100}, "shares_of_the_highest_filled_state_percent": {"O 2p": 73, "Np 5f": 16, "the rest": 10}, "shares_of_the_lowest_empty_state_percent": {"Np 5f": 100}}, "structure": {"cell": {"a": 12.401, "b": 7.786, "c": 7.389, "beta": 120.56}, "sites": [["Rb", "4i", 0.3794, 0, 0.6452], ["Ga", "2a", 0, 0, 0], ["Np", "2c", 0, 0, 0.5], ["Np", "4e", 0.25, 0.25, 0], ["O", "4i", 0.0571, 0, 0.3035], ["O", "4i", 0.3255, 0, 0.0636], ["O", "8j", 0.1226, 0.1816, 0.0591], ["O", "8j", 0.1274, 0.1888, 0.6706]], "relaxed_in": "r²SCAN+U (U = 1 eV on Np)", "starting_structure": "a calculated one from the Alexandria database"}, "ground_state": {"method": "r²SCAN+U", "program": "dft", "energy_above_hull_meV_per_atom": 60, "magnetic_order": "antiferromagnetic"}, "notes_on_the_results": {"notes": ["The highest energy at which Rb 4p holds most of the states is −9.34 eV, and the next band begins 2.65 eV above that.", "The remaining notes are on the crystal's structure and ground state.", "The crystal's relaxation began in space group R-3m with 18 atoms in the primitive cell, and didn't keep that symmetry.", "The electrons with a U may settle in several states, and this is the lowest that a search found in this cell."]}, "run_times": {"this_property": ["r²SCAN+U single point with density of states (18 atoms, 4×4×4 k-mesh, 9×9×9 k-mesh for the density of states, spin-polarised): 4.9 min on 16 vCPUs (Intel Xeon)."]}}